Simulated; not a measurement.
{"formula": "ScGeTaO6", "space_group": "P4_2nm", "property": "Raman spectrum", "method": {"name": "harmonic modes at Γ, from force constants, Born charges and Raman tensors by perturbation theory in r²SCAN, with Placzek's formula for a powder's areas at 532 nm and 300 K, off resonance", "program": "The DFT code, with our own scripts for the modes, their symmetries and their areas", "known_error": "In our tests on 40 insulators, half of 110 measured Raman lines were met within 1.4%, and nine in ten within 7%; the line of largest area was the one that is measured strongest in 8 of 10 crystals (whose spectra we took from memory), and no efficiency was set against a measured one."}, "notes": ["Strongest means of largest area. Widths aren't calculated, and a narrow line may stand taller.", "Only a few kinds of bond are examined in naming a mode's motion, so it may also stretch others.", "Polar modes are given at their transverse frequencies, with only the Raman area that is scattered within about 15 cm⁻¹ of those. Their longitudinal and oblique waves scatter at other frequencies, and are left out of the lines, the total and the shares.", "Stability away from Γ wasn't calculated.", "The values leave out spin–orbit coupling.", "The remaining notes are on the crystal's structure and ground state.", "The gap in r²SCAN is typically 20 to 30% too narrow, by our tests."], "caution": "Some of these results are doubtful; see the notes after them.", "structure": {"cell": {"a": 4.649, "c": 9.135}, "sites": [["Sc", "2a", 0, 0, 0], ["Ge", "2a", 0, 0, 0.3303], ["Ta", "2a", 0, 0, 0.6673], ["O", "4c", 0.1836, 0.1836, 0.4898], ["O", "4c", 0.1962, 0.1962, 0.178], ["O", "4c", 0.208, 0.208, 0.8192]], "relaxed_in": "r²SCAN", "starting_structure": "a calculated one from the Alexandria database"}, "values": {"lines_allowed_by_symmetry": 34, "strongest_line_cm-1": 638, "strongest_line_percent_of_area": 18, "strongest_line_efficiency_1e-9_per_cm_per_sr": 98, "total_efficiency_1e-9_per_cm_per_sr": 550, "lines": [{"frequency_cm-1": 80, "symmetry": "E", "area_percent_of_strongest": 21, "kinetic_energy_and_motion": "Ta 76%"}, {"frequency_cm-1": 139, "symmetry": "B1", "area_percent_of_strongest": "<1", "kinetic_energy_and_motion": "O 100%"}, {"frequency_cm-1": 146, "symmetry": "E", "area_percent_of_strongest": "<1", "kinetic_energy_and_motion": "Sc 47%, Ge 43%"}, {"frequency_cm-1": 150, "symmetry": "B2", "area_percent_of_strongest": 7, "kinetic_energy_and_motion": "Ta 67%"}, {"frequency_cm-1": 217, "symmetry": "E", "area_percent_of_strongest": 11, "kinetic_energy_and_motion": "Ta 48%, O 32%, Ge 18%"}, {"frequency_cm-1": 241, "symmetry": "E", "area_percent_of_strongest": 18, "kinetic_energy_and_motion": "Sc 49%, O 37%"}, {"frequency_cm-1": 262, "symmetry": "B2", "area_percent_of_strongest": "<1", "kinetic_energy_and_motion": "Ge 50%, Ta 21%, O 18%"}, {"frequency_cm-1": 271, "symmetry": "E", "area_percent_of_strongest": 14, "kinetic_energy_and_motion": "Ge 50%, O 42%"}, {"frequency_cm-1": 291, "symmetry": "E", "area_percent_of_strongest": 14, "kinetic_energy_and_motion": "O 85%"}, {"frequency_cm-1": 292, "symmetry": "A1", "area_percent_of_strongest": 23, "kinetic_energy_and_motion": "Ta 52%, Ge 26%, O 19%"}, {"frequency_cm-1": 311, "symmetry": "E", "area_percent_of_strongest": 7, "kinetic_energy_and_motion": "O 57%, Sc 35%"}, {"frequency_cm-1": 331, "symmetry": "E", "area_percent_of_strongest": 1, "kinetic_energy_and_motion": "O 33%, Sc 29%, Ge 29%"}, {"frequency_cm-1": 333, "symmetry": "B1", "area_percent_of_strongest": 3, "kinetic_energy_and_motion": "O 100%"}, {"frequency_cm-1": 348, "symmetry": "B2", "area_percent_of_strongest": 3, "kinetic_energy_and_motion": "Sc 56%, O 23%, Ge 19%"}, {"frequency_cm-1": 354, "symmetry": "A1", "area_percent_of_strongest": 17, "kinetic_energy_and_motion": "Sc 75%, O 24%"}, {"frequency_cm-1": 375, "symmetry": "A1", "area_percent_of_strongest": 17, "kinetic_energy_and_motion": "Ge 54%, O 36%; stretches Ge–O"}, {"frequency_cm-1": 425, "symmetry": "E", "area_percent_of_strongest": 31, "kinetic_energy_and_motion": "O 95%"}, {"frequency_cm-1": 438, "symmetry": "B1", "area_percent_of_strongest": 11, "kinetic_energy_and_motion": "O 100%"}, {"frequency_cm-1": 445, "symmetry": "E", "area_percent_of_strongest": 85, "kinetic_energy_and_motion": "O 99%"}, {"frequency_cm-1": 477, "symmetry": "B2", "area_percent_of_strongest": "<1", "kinetic_energy_and_motion": "O 92%"}, {"frequency_cm-1": 478, "symmetry": "E", "area_percent_of_strongest": 9, "kinetic_energy_and_motion": "O 93%"}, {"frequency_cm-1": 517, "symmetry": "A1", "area_percent_of_strongest": 19, "kinetic_energy_and_motion": "O 100%; stretches Ge–O"}, {"frequency_cm-1": 518, "symmetry": "E", "area_percent_of_strongest": 7, "kinetic_energy_and_motion": "O 94%; stretches Ta–O"}, {"frequency_cm-1": 532, "symmetry": "E", "area_percent_of_strongest": "<1", "kinetic_energy_and_motion": "O 97%; stretches Ge–O and Ta–O"}, {"frequency_cm-1": 539, "symmetry": "B2", "area_percent_of_strongest": 16, "kinetic_energy_and_motion": "O 93%; stretches Ge–O"}, {"frequency_cm-1": 549, "symmetry": "A1", "area_percent_of_strongest": 55, "kinetic_energy_and_motion": "O 98%"}, {"frequency_cm-1": 634, "symmetry": "E", "area_percent_of_strongest": 3, "kinetic_energy_and_motion": "O 97%; stretches Ta–O and Ge–O"}, {"frequency_cm-1": 638, "symmetry": "A1", "area_percent_of_strongest": 100, "kinetic_energy_and_motion": "O 100%; stretches Ta–O"}, {"frequency_cm-1": 649, "symmetry": "B2", "area_percent_of_strongest": 4, "kinetic_energy_and_motion": "O 97%; stretches Ta–O"}, {"frequency_cm-1": 704, "symmetry": "B2", "area_percent_of_strongest": 2, "kinetic_energy_and_motion": "O 81%; stretches Ge–O"}, {"frequency_cm-1": 725, "symmetry": "A1", "area_percent_of_strongest": 31, "kinetic_energy_and_motion": "O 99%; stretches Ge–O"}, {"frequency_cm-1": 726, "symmetry": "B2", "area_percent_of_strongest": 9, "kinetic_energy_and_motion": "O 91%; stretches Ta–O and Ge–O"}, {"frequency_cm-1": 813, "symmetry": "A1", "area_percent_of_strongest": 21, "kinetic_energy_and_motion": "O 100%; stretches Ta–O"}, {"frequency_cm-1": 844, "symmetry": "B2", "area_percent_of_strongest": "<1", "kinetic_energy_and_motion": "O 98%; stretches Ta–O and Ge–O"}], "optical_modes_by_where_symmetry_allows_them": {"Raman": "3B1 + 9B2", "Raman and infrared": "8A1 + 14E", "neither Raman nor infrared": "3A2"}, "mean_electronic_permittivity": 4.6}, "ground_state": {"method": "r²SCAN", "program": "dft", "energy_above_hull_meV_per_atom": 57, "magnetic_order": "none"}, "notes_on_the_results": {"notes": ["The line at 445 cm⁻¹ is 85% as strong as the strongest, so a small error could make them change places.", "In the vibration at 638 cm⁻¹, with the largest move of an atom taken as 0.1 Å, the first-order changes of length include −0.06 to +0.07 Å for Ge–O (1.89 to 1.92 Å long, and changing most at 1.90), −0.10 to +0.07 Å for Ta–O (1.95 to 2.02 Å long, and changing most at 2.00) and −0.03 to +0.06 Å for Sc–O (2.08 to 2.14 Å long, and changing most at 2.08).", "For the three strongest lines, the sites with at least 15% of the kinetic energy are: O2 (51%), O3 (28%) and O1 (21%) in the A1 line at 638 cm⁻¹; O1 (52%) and O2 (44%) in the E line at 445 cm⁻¹; O2 (59%) and O3 (36%) in the A1 line at 549 cm⁻¹. An element's sites are numbered in the structure's order.", "With a least direct gap of only 2.91 eV in r²SCAN, the Raman strengths are rough, and in our test a gap of 1.2 eV gave ZnO the wrong strongest line. They grow fast as a gap narrows, so any error in the gap shows in them, and a laser of 2.33 eV that is near the real gap, or above it, gives other strengths, by resonance."]}, "run_times": {"this_property": ["r²SCAN DFPT Γ-point phonons, permittivity and Born charges with their ground state (18 atoms, 64 k-points, further k-points of its own for the field's response): 32 s on 16 vCPUs (AMD EPYC).", "r²SCAN DFPT Raman tensors and χ⁽²⁾ with their ground state (18 atoms, 75 k-points, further k-points of its own for the field's response): 73 s on 16 vCPUs (AMD EPYC).", "Together these used 28 vCPU-minutes."]}}